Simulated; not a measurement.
{"material": "amorphous P₂Si₂O₉ on 4H-SiC", "family": "amorphous insulators on GaN and silicon carbide", "design": {"channel": "4H-SiC", "host": "P", "guest": "Si", "share": 0.5, "nitrogen": 0}, "what": "band alignment of amorphous P₂Si₂O₉ on 4H-SiC(0001)", "method": "The line-up is the mean of 10 stacks in r²SCAN, and the insulator's edges are the median of 6 vibrating cells in dielectric-dependent PBE0. All were quenched with the learned potential PET-MAD. The channel's edges are HSE06's, with spin–orbit coupling. The code is our DFT code, but for the channel's lattice and spin–orbit shift and the permittivity, which are VASP's. The interfaces are abrupt, with no interlayer. A stack has a gap if r²SCAN gives it over 0.3 eV at its one k-point. The others are averaged in, and the barriers are unsound if they are the majority. The optical permittivity is from r²SCAN in VASP.", "check_against_measurements": {"summary": "Barriers for holes were compared with 18 photoemission values from three groups, mostly of simple oxides on GaN. A change of insulator within one group's values was 0.63 eV off, against 1.03 eV for predicting no change, but among the metal oxides alone it was hardly better than predicting no change. Barriers for electrons failed the same check (1.6 eV off, no better than no change), and oxynitrides, the interface's own dipole and the other properties are unchecked.", "properties": {"barrier for holes": {"bar": "missed, with an error in a change of 0.63 eV, where 0.5 was allowed and predicting no change gives 1.03", "least_change_taken_as_resolved": "0.65 eV"}}, "failed": {"barrier for electrons": "an error in a change of 1.63 eV, against a bar of 0.50 and 1.60 for predicting no change"}}, "known_limit": "Against 12 measured cases on GaN and SiC, ten of this method's conduction edges were within about 0.8 eV, as often high as low. MgO's was about 3 eV too low, and that of an oxide of Al and Ti 1.5 eV too high. So a change in the barrier for electrons between insulators was no better than predicting none.", "caveats": ["By our own rule, a cell is partly crystallised if its cations' strongest Bragg peak is over half a perfect crystal's. Glassy ones have 0.15 to 0.4 of it, and some lie between.", "The hybrid's gaps of these glasses can miss those of real films by about 2 eV either way. Silica's is 9.9 eV against a measured 8.9 (Afanas'ev and Stesmans, 2000), and MgO's barriers on GaN are 2.3 eV for holes and 0.1 for electrons, against a measured 1.2 and 2.8 (Supardan and colleagues, 2019)."], "against_photoemission": "This very pair wasn't compared. In the check's SiO₂ on 4H-SiC, the insulator's conduction edge over the channel's valence edge is 0.13 eV above one group's measured value, and the barrier for holes is 0.88 eV above one group's measured value. This design may miss by another amount.", "percent_of_stacks_with_a_gap": 100.0, "channel_gap_ev": 3.137, "values": {"electron_barrier_ev": 4.145, "hole_barrier_ev": 1.919, "insulator_gap_ev": 9.201, "density_g_cm3": 2.057, "optical_permittivity": 2.039}, "standard_errors_of_sampling": {"electron_barrier_ev": 0.114, "hole_barrier_ev": 0.181, "insulator_gap_ev": 0.155, "density_g_cm3": 0.054, "optical_permittivity": 0.03}, "partly_crystallised_but_counted_with_the_rest": {"stacks": "0 of 10", "cells_of_the_glass": "0 of 6"}, "definitions": "The barrier for holes is the channel's valence edge less the insulator's, and that for electrons is the insulator's conduction edge less the channel's. By our own rule, the glass's valence edge passes over one filled level for every 20 anions, which in oxides usually puts it 0.2 to 0.7 eV under the highest, and with nitrogen can put it further. Its conduction edge passes over up to as many empty levels that are spread over fewer than ten atoms.", "run_times": ["r²SCAN and HSE06 on the channel's crystal in our DFT code (8 atoms): 8 s on 16 vCPUs (Intel Xeon).", "melt, quench and vibrations of the glass with PET-MAD, 6 runs (117 atoms): 1,514 to 3,008 s each on 4 vCPUs (AMD EPYC, Intel Xeon).", "r²SCAN relaxation of the glass in our DFT code, 6 runs (117 atoms): 183 to 1,057 s each on 16 vCPUs (AMD EPYC).", "levels of the glass in our DFT code, once with HSE06 and twice with dielectric-dependent PBE0, 6 runs (117 atoms): 254 to 480 s each on 16 vCPUs (AMD EPYC).", "melt and quench of the insulator on the channel with PET-MAD, 10 runs (284 atoms): 768 to 2,045 s each on 16 vCPUs (AMD EPYC, Intel Xeon).", "r²SCAN relaxation of the stack in our DFT code, 10 runs (380 atoms): 212 to 652 s each on 16 vCPUs (AMD EPYC, Intel Xeon)."]}